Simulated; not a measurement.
{"formula": "Bi6CdO4(PO4)4", "space_group": "P-1", "property": "orbital make-up of the electronic states", "method": {"name": "r²SCAN, with Löwdin's projections of the states", "program": "our DFT code", "known_error": "In our tests on 61 crystals, our DFT code and VASP agreed within 0.05 eV on a centre and 1 point on a share nine times in ten, but another choice of orbitals often changes a share by 10 to 60% of itself, and typically moves a centre by 0.1 eV, or by 0.3 for an early metal's d and 0.7 for a metal's p."}, "notes": ["Our DFT code projects the states on free atoms' orbitals, made orthogonal by Löwdin's method, and our own script averages over energy, so counts and shares are approximate.", "A shell's centre is the mean energy of the middle 80% of its filled states, over all its element's atoms, and its marks are the means around their 10% and 90% points. Its count includes its share of the bonds, so a formally empty shell has one too.", "What a shell has below the lowest energy that is counted, as in the 2s bands of N, O and F, is left out, so its count can be short.", "In our tests against measurement (in arXiv:1505.05245 and arXiv:2007.11150), r²SCAN put the d states of Zn and Cd 1.6 to 3.2 eV too high.", "Energies are from the valence-band top, and states are counted down to −12 eV, or −17 for Bi 6s and Cd 4d. A shell may have gaps between its marks, so its centre is a mean and needn't be a level. Weight in a distant band can pull a mark far out, and the centre too.", "The shares of the highest filled and the lowest empty state are means over any states that are degenerate with them. Those within 0.3 eV can differ, since a flatter band nearby can outweigh that state.", "The rest of the states lies in shells that aren't named, such as most elements' outer s, or in no orbital, as between the atoms. Most metals' empty p shells aren't projected on, so their neighbours' counts and shares take in part of that weight.", "These states are calculated without spin–orbit coupling, which would split Bi 6p.", "The remaining notes are on the crystal's structure and ground state.", "With spin–orbit coupling a gap in r²SCAN is usually too narrow, so it needn't be nearer the real one than the gap without."], "values": {"filled_shells": {"Bi 6s": {"electrons_per_atom": 1.8, "centre_eV": -7.84, "lower_mark_eV": -10.1, "upper_mark_eV": -0.8}, "Bi 6p": {"electrons_per_atom": 1.3, "centre_eV": -3.68, "lower_mark_eV": -6.5, "upper_mark_eV": -1.1}, "Cd 4d": {"electrons_per_atom": 10.0, "centre_eV": -6.51, "lower_mark_eV": -6.9, "upper_mark_eV": -4.9}, "P 3p": {"electrons_per_atom": 1.0, "centre_eV": -5.05, "lower_mark_eV": -6.4, "upper_mark_eV": -2.8}, "O 2p": {"electrons_per_atom": 5.0, "centre_eV": -2.76, "lower_mark_eV": -6.4, "upper_mark_eV": -0.7}}, "shares_within_0.3_eV_of_the_valence_band_top_percent": {"O 2p": 81, "Bi 6s": 12, "Bi 6p": 4, "the rest": 2}, "shares_within_0.3_eV_of_the_conduction_band_bottom_percent": {"Bi 6p": 65, "O 2p": 14, "Bi 6s": 3, "P 3p": 1, "the rest": 17}, "shares_of_the_highest_filled_state_percent": {"O 2p": 82, "Bi 6s": 12, "Bi 6p": 3, "Cd 4d": 1, "the rest": 1}, "shares_of_the_lowest_empty_state_percent": {"Bi 6p": 68, "O 2p": 12, "Bi 6s": 3, "P 3p": 1, "the rest": 16}}, "structure": {"cell": {"a": 6.895, "b": 7.55, "c": 9.242, "alpha": 106.67, "beta": 94.27, "gamma": 112.28}, "sites": [["Bi", "2i", 0.1872, 0.6987, 0.6762], ["Bi", "2i", 0.3398, 0.1351, 0.5114], ["Bi", "2i", 0.4313, 0.7863, 0.0814], ["Cd", "1a", 0, 0, 0], ["P", "2i", 0.0553, 0.2655, 0.7649], ["P", "2i", 0.3396, 0.3889, 0.2496], ["O", "2i", 0.0575, 0.8008, 0.4055], ["O", "2i", 0.1009, 0.8312, 0.1397], ["O", "2i", 0.1205, 0.2382, 0.2636], ["O", "2i", 0.1486, 0.5003, 0.8347], ["O", "2i", 0.2335, 0.1883, 0.7602], ["O", "2i", 0.3205, 0.9088, 0.901], ["O", "2i", 0.3494, 0.3187, 0.0778], ["O", "2i", 0.3539, 0.6068, 0.307], ["O", "2i", 0.4471, 0.97, 0.6339], ["O", "2i", 0.4777, 0.62, 0.6495]], "relaxed_in": "r²SCAN", "starting_structure": "a guess, made by putting other elements into another crystal's structure, and relaxing or resizing it with learned potentials"}, "ground_state": {"method": "r²SCAN", "program": "our DFT code", "energy_above_hull_meV_per_atom": 0, "magnetic_order": "none"}, "notes_on_the_results": {"notes": ["The remaining notes are on the crystal's structure and ground state.", "Without spin–orbit coupling, a wide gap in r²SCAN of an oxide of Bi is typically within about 10% of the measured edge of absorption."]}, "run_times": {"this_property": ["Our DFT code, r²SCAN single point with density of states (31 atoms, 48 k-points, 567-point k-mesh for the density of states): 3.1 min on 16 vCPUs (Intel Xeon)."]}}